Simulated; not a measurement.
{"formula": "Y2Si2O7", "space_group": "P-1", "property": "elastic stiffness", "method": {"name": "r²SCAN, from the stresses under strains of about 1% with the atoms relaxed, at 0 K", "program": "dft", "known_error": "In our tests of r²SCAN on semiconductors and insulators without moments, the bulk modulus was typically 6% from the measured one (167 crystals), and the shear modulus 4%, mostly too high (57)."}, "notes": ["The constants are the independent ones, in Voigt's notation, with x along a and y in the plane of a and b.", "The first three moduli are a polycrystal's, as Hill's means of Reuss's and Voigt's bounds, and they give the sound speeds and the Debye temperature. The hydrostatic bulk modulus is a single crystal's, in the limit of zero pressure. The minimum conductivity is Cahill's estimate of what vibrations alone would carry in the same solid fully disordered, at high temperature, and isn't the crystal's.", "An elastically stable crystal can still have unstable vibrations.", "The remaining notes are on the crystal's structure and ground state.", "A real form can lie above another if it is made at high pressure or temperature. DFT can also misrank two forms, as r²SCAN puts rutile above anatase, and hcp Co above bcc.", "The gap in r²SCAN is typically 20 to 30% too narrow, by our tests."], "caution": "The crystal's structure or ground state is in some doubt; see the notes after the results.", "values": {"bulk_modulus_GPa": 137, "shear_modulus_GPa": 55.8, "young_modulus_GPa": 148, "poisson_ratio": 0.32, "elastically_stable": true, "elastic_constants_GPa": {"C11": 245, "C12": 83.7, "C13": 111, "C22": 270, "C23": 67.7, "C33": 217, "C44": 32.7, "C55": 59.0, "C66": 56.9, "C14": 0.3, "C15": 20.7, "C16": 8.2, "C24": -2.7, "C25": 7.2, "C26": 2.4, "C34": -1.2, "C35": 12.3, "C36": 0.9, "C45": 10.7, "C46": 7.0, "C56": -4.5}, "density_g_per_cm3": 4.37, "hydrostatic_bulk_modulus_GPa": 135, "bulk_modulus_bounds_GPa": [135, 140], "shear_modulus_bounds_GPa": [50.6, 61.1], "universal_anisotropy_index": 1.1, "bulk_over_shear_modulus": 2.46, "young_moduli_along_x_y_z_GPa": [174, 236, 163], "linear_compressibilities_along_x_y_z_per_TPa": [2.14, 2.38, 2.89], "longitudinal_sound_speed_km_per_s": 6.96, "transverse_sound_speed_km_per_s": 3.57, "mean_sound_speed_km_per_s": 4.0, "debye_temperature_K": 521, "minimum_lattice_thermal_conductivity_W_per_m_K": 1.5}, "measured": ["Measured on Y2Si2O7 (C2/m): Poisson's ratio 0.32.", "Measured on Y2Si2O7 (beta (type C), C2/m): Young's modulus 188 GPa (ceramic, 300 K, nanoindentation).", "Measured on Y2Si2O7 (C2/m): Young's modulus 170 GPa.", "Measured on Y2Si2O7 (γ, P21/c): bulk modulus 112 GPa (ceramic).", "Measured: density 4.18 g/cm³ (α, theoretical (X-ray) density).", "Measured on Y2Si2O7 (C2/m): shear modulus 65 GPa."], "structure": {"cell": {"a": 6.608, "b": 6.637, "c": 12.031, "alpha": 94.32, "beta": 91.03, "gamma": 91.83}, "sites": [["Y", "2i", 0.0496, 0.328, 0.1155], ["Y", "2i", 0.1168, 0.0909, 0.3584], ["Y", "2i", 0.3278, 0.8264, 0.1086], ["Y", "2i", 0.3693, 0.219, 0.6332], ["Si", "2i", 0.1442, 0.6262, 0.3808], ["Si", "2i", 0.1549, 0.1486, 0.8844], ["Si", "2i", 0.3775, 0.7251, 0.5947], ["Si", "2i", 0.4882, 0.6659, 0.8247], ["O", "2i", -0.0001, 0.6671, 0.0816], ["O", "2i", 0.0026, 0.9858, 0.8145], ["O", "2i", 0.0372, 0.2283, 0.5753], ["O", "2i", 0.0738, 0.4176, 0.3122], ["O", "2i", 0.2274, 0.9041, 0.6233], ["O", "2i", 0.2318, 0.0841, 0.0041], ["O", "2i", 0.288, 0.7811, 0.3136], ["O", "2i", 0.2863, 0.5741, 0.4897], ["O", "2i", 0.3003, 0.7058, 0.9057], ["O", "2i", 0.3478, 0.212, 0.8141], ["O", "2i", 0.3548, 0.488, 0.1261], ["O", "2i", 0.3823, 0.1373, 0.2114], ["O", "2i", 0.402, 0.569, 0.6947], ["O", "2i", 0.4142, 0.1732, 0.447]], "relaxed_in": "r²SCAN", "starting_structure": "a measured one from the Crystallography Open Database"}, "ground_state": {"method": "r²SCAN", "program": "dft", "energy_above_hull_meV_per_atom": 7, "magnetic_order": "none"}, "notes_on_the_results": {"notes": ["The remaining notes are on the crystal's structure and ground state.", "The crystal lies 7 meV per atom above another structure of this formula, a measured one (COD 2013549) in space group C2/m."]}, "run_times": {"this_property": ["r²SCAN relaxation in a fixed cell for the elastic constants, 11 runs (44 atoms, 40 k-points): from 19 s (3 steps) to 1.7 min (7 steps) on 16 vCPUs, summing to 9.7 min.", "r²SCAN relaxation in a fixed cell for the elastic constants, 2 runs (44 atoms, 40 k-points): 4 s (6 steps) and 5 s (7 steps) on one H100 GPU.", "Together these used 2.6 vCPU-hours and 9 s of an H100."]}}